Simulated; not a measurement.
{"formula": "SmOBr", "space_group": "P4/nmm", "property": "Bader charges", "method": {"name": "r²SCAN+rVV10, with Bader's analysis of the density", "program": "our DFT code", "known_error": "In our tests on ten compounds of lanthanides with 4f in the core, our DFT code's charge on the lanthanide was 0.03 to 0.08 e higher than VASP's, and no other element's differed by more."}, "notes": ["A Bader charge is not an oxidation state: in a salt it's usually smaller, and in an alloy it also counts how the atoms share the space.", "Our own script averages the atoms' charges, and gives any maximum of the density on a bond between two like atoms of a non-metal or metalloid to those atoms.", "The remaining notes are on the crystal's structure and ground state.", "Sm is calculated as trivalent, with its 4f electrons held in the core, so their moment and levels are left out. Its PAW file is pslibrary's, regenerated with an added f projector that was set by agreement with VASP.", "Sm's empty 4f level may really lie below the conduction band, and narrow the gap.", "The gap in r²SCAN+rVV10 is usually too narrow, unless a real 4f level lies inside it."], "structure": {"origin_choice": 2, "cell": {"a": 3.94, "c": 7.909}, "sites": [["Sm", "2c", 0.25, 0.25, 0.1479], ["O", "2a", 0.75, 0.25, 0], ["Br", "2c", 0.25, 0.25, 0.6531]], "relaxed_in": "r²SCAN+rVV10", "starting_structure": "a measured one from the Crystallography Open Database"}, "values": {"mean_charges_e": {"Sm": 2.14, "O": -1.38, "Br": -0.76}, "mean_basin_volumes_Å3": {"Sm": 16.4, "O": 12.3, "Br": 32.7}}, "ground_state": {"method": "r²SCAN+rVV10", "program": "our DFT code", "energy_above_hull_meV_per_atom": 0, "magnetic_order_without_4f_moments": "none"}, "run_times": {"this_property": ["Our DFT code, r²SCAN+rVV10 single point with Bader charges (6 atoms, 294 k-points): 9 s on 4 vCPUs (AMD EPYC)."]}}